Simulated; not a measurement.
{"formula": "PrFe2Si2", "space_group": "I4/mmm", "property": "optical response and colour of a metal", "method": {"name": "r²SCAN", "program": "our DFT code", "known_error": "In our tests on 21 metals, its reflectance near 633 nm missed the measured one by 4 percentage points in the median, but by 19 to 28 in copper, TiN and AuAl₂, and in an earlier test by 38 in VN."}, "notes": ["The spectrum is that of independent particles, without local fields or spin–orbit coupling. The free electrons' damping isn't calculated, but taken as 0.1 eV. The transitions between bands are smeared by 0.1 eV, and their lifetimes, which would smooth peaks and dips, are left out.", "A reflectance is a flat surface's at normal incidence, and the colour is that of its mirror reflection in daylight. They and ε are means over polarisations. The film is free-standing and has that mean ε, and the sunlight is AM1.5G. The sphere is far smaller than the wavelength, and a value for a range is a mean over photon energy.", "These are the figures of the magnetic order that is given, and can change much with that order. The plasma energy and colour can be far off if the moments are false. The 4f electrons of Pr are held in the core, so every transition from or to them is missing.", "The lowest plasmon is taken as the first energy at which ε₁ rises through zero with an ε₂ under 2, or under 5 if that zero is sharp. The strongest peak of energy loss can lie far higher. Over 8 eV ε₁ often grazes zero, so the plasmon can be many eV wide, and another zero could have counted. Its energy hasn't been tested against measurement.", "The remaining notes are on the crystal's structure and ground state.", "Pr is calculated as trivalent, with its 4f electrons held in the core, so their moment and levels are left out. Its PAW file is pslibrary's, regenerated with an added f projector that was set by agreement with VASP.", "r²SCAN puts the magnetic metals Cr, Fe and Co too low in energy beside many of their compounds, so one that has been made can seem unstable, most of all where that element is among its competing phases.", "r²SCAN can give a metal moments that are too large, or that the real one lacks, and can choose the wrong order."], "structure": {"cell": {"a": 3.986, "c": 10.545}, "sites": [["Pr", "2a", 0, 0, 0], ["Fe", "4d", 0, 0.5, 0.25], ["Si", "4e", 0, 0, 0.3811]], "relaxed_in": "r²SCAN", "starting_structure": "a measured one from the Crystallography Open Database"}, "values": {"unscreened_plasma_energy_of_free_electrons_eV": 3.83, "least_unscreened_plasma_energy_over_polarisations_eV": 3.5, "polarisation_of_plasmon_and_onset": "along c", "lowest_plasmon_eV": 15.78, "interband_onset_eV": null, "reflectance_percent": {"450 nm": 41, "550 nm": 42, "633 nm": 45, "650 nm": 45}, "permittivity_at_633_nm": {"ε1": 2.2, "ε2": 14}, "interband_ε2": {"0.5 eV": 41, "0.75 eV": 30, "1 eV": 25, "1.25 eV": 22, "1.5 eV": 19, "2 eV": 13, "3 eV": 11, "5 eV": 8.4}, "colour_CIELAB": {"L*": 71, "a*": 1, "b*": 2, "C*": 2}, "sunlight_absorbed_by_an_opaque_piece_percent": 49, "daylight_through_a_10_nm_film_percent": 33, "width_of_hyperbolic_range_eV": 0.0, "absorption_of_a_small_sphere_in_water_um2_per_um3": {"400 to 700 nm": 16, "700 to 1350 nm": 7.2}, "mean_interband_ε2_from_800_to_2500_nm": 26}, "ground_state": {"method": "r²SCAN", "program": "our DFT code", "energy_above_hull_meV_per_atom": 9, "magnetic_order_without_4f_moments": "ferromagnetic"}, "notes_on_the_results": {"notes": ["The free electrons' plasma energy is 3.83 eV (3.5 across c and 4.4 along c). The plasmon is given for light polarised along c, where the crystal conducts best. That polarisation's ε₁ first rises through zero at 1.66 eV, but with an ε₂ of 11 that is too damped to count as a plasmon. The lowest zero that is sharp, or has little loss, is the plasmon at 15.78 eV.", "Up to 8 eV, the mean ε₂ of the transitions between bands has a local peak of 10 at 5.7 eV. For light polarised along c, the ε₂ of the transitions between bands is already over 1 at 0.3 eV, the lowest energy that is looked at, so no onset is given. A clear window, in which it stays under 1 just above the plasmon, is looked for only where the plasmon lies under 5 eV.", "At 633 nm, depending on the polarisation, it reflects 47% across c and 41% along c, a contrast of 6 points.", "The absorption of a small sphere of it in water has no strong, clear peak between 0.5 and 5 eV, but rises to 44 μm² per μm³ by 5 eV. The sphere's plasmon needs ε₁ near −3.5 and a small ε₂.", "From 0.71 eV to 1.46 eV, ε₁ is negative for one polarisation and positive for another, and that is the widest of several such stretches. But to count as hyperbolic it has to be larger in size than ε₂ in both, and no such range is 0.05 eV wide. Within that stretch it comes nearest at 1.20 eV, where ε is 4.7 + 26i across c and −11 + 18i along c."]}, "run_times": {"this_property": ["Our DFT code, r²SCAN single point with independent-particle optics (5 atoms, 1,125 k-points, 41 empty bands, spin-polarised): 5.5 min on 4 vCPUs (AMD EPYC)."]}}